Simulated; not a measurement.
{"formula": "Cs2Li2TiO4", "space_group": "P-1", "property": "effective masses", "method": {"name": "r²SCAN without spin–orbit coupling or phonons, as the bare bands' conductivity masses, averaged over each edge's carriers at 300 K", "program": "The DFT code and BoltzTraP2 26.3.1", "known_error": "We have no test on bands as narrow as its holes', whose masses depend strongly on the functional, and whose real carriers often hop as small polarons, while in our tests the electrons' masses of 12 semiconductors were 8% off HSE06's."}, "notes": ["A carrier's mass is the harmonic mean over directions.", "The distance to the next band is the least at one k-point, among the states within 0.1 eV of the edge.", "Coordinates of k are in the reciprocal axes of the conventional cell.", "The remaining notes are on the crystal's structure and ground state.", "In a wide-gap oxide of Ti, V, Nb, Ta, Mo or W, the gap in r²SCAN is typically 0 to 15% below the measured edge of absorption, by our tests."], "caution": "Some of these results are doubtful; see the notes after them.", "values": {"electron_mass_mₑ": 0.71, "electron_masses_by_direction_mₑ": {"at 23° from [110]": 0.52, "at 16° from [1−1−1]": 0.76, "at 4° from [1−11]": 1.0}, "electron_density_of_states_mass_mₑ": 0.7, "effective_density_of_conduction_states_at_300_K_per_cm3": 1.5e+19, "conduction_bottom_at": "Γ", "distance_to_the_next_conduction_band_eV": 0.46, "hole_mass_mₑ": 6.5, "hole_masses_by_direction_mₑ": {"at 9° from the normal to the bc plane": 4.0, "at 11° from c": 5.5, "at 3° from b": 36}, "hole_density_of_states_mass_mₑ": 9.2, "effective_density_of_valence_states_at_300_K_per_cm3": 7e+20, "valence_top_at": "near k = (−0.05, 0.24, 0.49)", "distance_to_the_next_valence_band_eV": 0.03}, "structure": {"cell": {"a": 5.795, "b": 5.903, "c": 9.387, "alpha": 83.46, "beta": 74.31, "gamma": 86.66}, "sites": [["Cs", "2i", 0.0308, 0.1474, 0.2831], ["Cs", "2i", 0.2831, 0.7262, 0.0147], ["Li", "2i", 0.1932, 0.5846, 0.4248], ["Li", "2i", 0.4299, 0.1793, 0.4402], ["Ti", "2i", 0.36, 0.3189, 0.7099], ["O", "2i", 0.13, 0.3619, 0.6047], ["O", "2i", 0.2389, 0.2047, 0.8987], ["O", "2i", 0.4038, 0.8626, 0.4021], ["O", "2i", 0.4767, 0.4265, 0.291]], "relaxed_in": "r²SCAN", "starting_structure": "a calculated one from the Materials Project"}, "ground_state": {"method": "r²SCAN", "program": "dft", "energy_above_hull_meV_per_atom": 0, "magnetic_order": "none"}, "notes_on_the_results": {"notes": ["HSE06 puts the valence top at zone-boundary point k = (0, 0.5, 0.5), so the holes' masses may differ from these."]}, "run_times": {"this_property": ["r²SCAN single point with band energies, 5 runs (18 atoms, 36 k-points): from 10 s (bands at 99 k-points) to 28 s (bands at 320 k-points) on 16 vCPUs (AMD EPYC), summing to 96 s.", "r²SCAN single point with band energies (18 atoms, 36 k-points, bands at 1 k-point): 12 s on 4 vCPUs (AMD EPYC).", "BoltzTraP2, band interpolation and Boltzmann transport (18 atoms, 8 bands, 606 irreducible k-points): 13 s on 4 vCPUs (AMD EPYC).", "Together these used 27 vCPU-minutes."]}}